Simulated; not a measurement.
{"title": "an adsorbed RuO₂F taking F from the terrace, and leaving as RuO₂F₂, on Ru(0001) with 1 F on the cell's terrace", "sort": "a metal adatom's uptake of a ligand, and its desorption", "process": "chemical etching, by neutral molecules or atoms in a vacuum, with no ions, light or solvent", "equation": "*RuO₂F + *F → RuO₂F₂(g)", "notation": "A star marks an atom or group that is bound to the metal, and (g) one molecule in the gas. The adatom is written with every ligand that touches it, whether or not that also touches the terrace.", "surface": "Ru(0001), with one Ru adatom as *RuO₂F, and 1 further F on the terrace in each cell (1.0 per nm²). A learned potential relaxed 240 arrangements, and DFT 3 of the lowest that have just those ligands on the adatom, a further F near it and a whole terrace. The lowest that kept those ligands and the terrace in DFT began the search for paths. But the energies count from a form that r²SCAN+rVV10 puts about 0.28 eV lower. It came from a later check, which compared the minima that DFT had already met with any new ones that a learned potential proposed and DFT relaxed, with the further F at any distance. Another may be lower still.", "series": [{"series": "A metal's adatom takes a ligand from the terrace and desorbs (the element that it takes: F; the atoms of that element that it already has: 1; its other ligands, which are O atoms: 2; the atoms of that element on the cell's terrace: 1)", "what_changes": "the metal and its face", "here": "Ru on Ru(0001)"}, {"series": "A metal's adatom takes a ligand from the terrace and desorbs (the metal and its face: Ru on Ru(0001); the atoms of that element that it already has: 1; its other ligands, which are O atoms: 2; the atoms of that element on the cell's terrace: 1)", "what_changes": "the element that it takes", "here": "F"}, {"series": "A metal's adatom takes a ligand from the terrace and desorbs (the metal and its face: Ru on Ru(0001); the element that it takes: F; its other ligands, which are O atoms: 2; the atoms of that element on the cell's terrace: 1)", "what_changes": "the atoms of that element that it already has", "here": 1}, {"series": "A metal's adatom takes a ligand from the terrace and desorbs (the metal and its face: Ru on Ru(0001); the element that it takes: F; the atoms of that element that it already has: 1; the atoms of that element on the cell's terrace: 1)", "what_changes": "its other ligands, which are O atoms", "here": 2}, {"series": "A metal's adatom takes a ligand from the terrace and desorbs (the metal and its face: Ru on Ru(0001); the element that it takes: F; the atoms of that element that it already has: 1; its other ligands, which are O atoms: 2)", "what_changes": "the atoms of that element on the cell's terrace", "here": 1}], "method": {"slab": "The slab was cut from the bulk crystal, with 4 atomic layers. The lowest 2 are held at the bulk's places. For this record DFT relaxed all but the 32 held atoms of the slab's 69 (Ru₆₅O₂F₂), in a periodic cell of 10.79 by 10.79 Å at 120° (1.01 nm²) that is 22.5 Å high.", "dft": "Plane-wave PAW DFT, with a cutoff of 570 eV (around which the plane waves fade out), a 3×3 mesh of k-points shifted from Γ by 0.5 and 0.5 of a step, Gaussian smearing of 0.2 eV and a dipole correction. Each gas is one molecule in a box, at the same cutoff. Structures were converged on r²SCAN+rVV10's own forces, to 0.03 eV/Å unless a doubt says otherwise, by our optimiser, in which a learned potential only chooses the next point. Each energy is then a single point with a search for lower electronic states, magnetic ones included. The values in rev-vdW-DF2 and RPBE are such single points on r²SCAN+rVV10's structures, and not those methods' own minima or saddles. RPBE has no dispersion term, so can put a state that dispersion binds, as it does a large adsorbed molecule, far too high.", "search": "Paths were searched with the potential PET-MAD (PET-MAD-S 1.6, learned from r²SCAN without spin), with D3(BJ) added. From 2 choices of reacting atoms it relaxed 94 poses with the bonds half made, tried to climb from 4 of them to saddles, and drove the bonds from 10 other starts, and found 8 paths, repeats included. The choices were of these sorts: with F pulled along the terrace; with F pulled off the terrace. 2 of the lowest paths were then tried in DFT. Each saddle has a negative curvature in DFT, and was followed down on both sides. A lower path, or another reaction altogether, may exist. Beside those counts, a second search from 20 new starts, with another learned potential, offered DFT no further path. A further search with the first potential set a terrace's F down all around the group, and pulled it in from 7 places where it came to rest. That gave no path, or none that looked clearly better, for DFT to follow. The path from those searches leaves out a move of over 1 Å on the terrace. So a learned potential tried 271 hops, turns and uptakes, in search of a whole route, with any minima that the terrace's symmetry or an exchange of like atoms relates taken as one. DFT sized 3 routes, by a few steps of relaxation at new minima, and across the proposed modes of new saddles. The record gives the best that DFT then followed, with each saddle converged and followed down on both sides, and from intermediate 7 on it's the earlier path. Not every saddle's vibrations were calculated, and at those without, only a few directions were tested for a second negative curvature.", "zero_point_terms": "They are harmonic, from the vibrations of 9 atoms at and around the reacting bonds, with all the others held.", "warnings": "The optimiser's points go through the program's interface for dynamics, which can warn of a trajectory's energy whenever the search jumps to an unrelated structure. A real change of electronic state at a given structure shows against its single point, and is then listed as a doubt."}, "known_errors": ["This sort of step hasn't been checked against measurements. In a related check of 14 measured bonds of H, O, Cl and I atoms to metals, r²SCAN+rVV10 overbound by a mean 12% (28% in the four with a halogen), where RPBE erred by 5%.", "In 25 such steps whose site and path were searched again, from other seeds and harder, the barrier moved by a mean 0.09 eV (16%). It fell by 0.1 to 0.2 eV in four, and rose by 0.1 to 0.5 eV in six. ", "Energies are electronic ones, extrapolated to no smearing, with no zero-point, thermal or entropy terms and no spin–orbit coupling. They hold for this slab and coverage, and the slab's size wasn't varied for this case.", "The adatom stands for one that a step edge, an ion or earlier etching has supplied, and the cost of making it isn't included. Real metals often etch through a thicker reacted layer, or as dimers and trimers, which weren't calculated."], "doubts": ["Some of these results are doubtful; see the notes after them."], "reacting_bonds": {"mechanism_searched": "The adatom binds one more F, which may also stay bound to the terrace. The path ends at the adsorbed RuO₂F₂, if that has a minimum, and the desorption is then given only as an energy.", "bonds_to_form": ["Ru65–F69"], "bonds_free_to_break_or_stay": ["Ru53–F69", "Ru57–F69", "Ru58–F69"]}, "outcome": "8 saddles were found on the path. The step's largest rise is from the surface before the step to the products apart. The barrier's saddle is that of a move before the uptake, with the new bond's atoms still 5.7 Å apart. The new bond forms over another saddle than the barrier's, which r²SCAN+rVV10 puts at +0.70 eV from the surface before the step. At the path's end the new ligand is on 1 terrace atom.", "values": [{"quantity": "barrier", "definition": "The energy of saddle 3 less that of the surface before the step. It's the path's largest rise from a minimum to a later saddle. Each method takes its own largest such value, among the sound states that it calculated, so in rev-vdW-DF2 it's from the surface before the step to saddle 4; and in RPBE it's from the surface before the step to saddle 5.", "eV": {"r²SCAN+rVV10": 0.79, "rev-vdW-DF2": 0.78, "RPBE": 0.73}, "agreement": "The slab's 2 methods with dispersion span 0.01 eV, or 1% of r²SCAN+rVV10's value.", "zero_point_term_to_add_eV": {"r²SCAN+rVV10": -0.03}}, {"quantity": "reverse barrier", "definition": "The energy of saddle 8 less that of the path's end. It's the largest such rise on the way back from the path's end, from a minimum that has the new bond, and before any clearly lower one that lacks it.", "eV": {"r²SCAN+rVV10": 0.14, "rev-vdW-DF2": 0.11, "RPBE": 0.07}, "agreement": "The slab's 2 methods with dispersion span 0.03 eV, or 21% of r²SCAN+rVV10's value.", "zero_point_term_to_add_eV": {"r²SCAN+rVV10": -0.02}}, {"quantity": "largest rise", "definition": "Each method's own largest rise from one state to a later one, between the reactants and the products, among the states that it calculated. In r²SCAN+rVV10 it's from the surface before the step to the products apart.", "eV": {"r²SCAN+rVV10": 5.79, "rev-vdW-DF2": 5.18, "RPBE": 3.54}, "agreement": "The slab's 2 methods with dispersion span 0.61 eV, or 11% of r²SCAN+rVV10's value.", "zero_point_term_to_add_eV": {"r²SCAN+rVV10": 0.0}}, {"quantity": "reaction energy", "definition": "The energy of the products apart less that of the surface before the step. It's negative where the step releases energy. The surface after was relaxed from this path's end, and may not be in its lowest form.", "eV": {"r²SCAN+rVV10": 5.79, "rev-vdW-DF2": 5.18, "RPBE": 3.54}, "agreement": "The slab's 2 methods with dispersion agree on the sign, and span 0.61 eV, or 11% of r²SCAN+rVV10's value. RPBE, without dispersion, has the same sign as r²SCAN+rVV10.", "zero_point_term_to_add_eV": {"r²SCAN+rVV10": 0.0}}, {"quantity": "reaction energy before anything leaves", "definition": "The energy of the path's end less that of the surface before the step. The path's end may not be the adsorbed product's lowest form.", "eV": {"r²SCAN+rVV10": 0.56, "rev-vdW-DF2": 0.55, "RPBE": 0.45}, "agreement": "The slab's 2 methods with dispersion agree on the sign, and span 0.01 eV, or 2% of r²SCAN+rVV10's value. RPBE, without dispersion, has the same sign as r²SCAN+rVV10.", "zero_point_term_to_add_eV": {"r²SCAN+rVV10": 0.01}}, {"quantity": "desorption energy of what leaves", "definition": "The energy of the products apart less that of the path's end. It includes the surface's relaxation afterwards, and no barrier to it was searched for. The path's end may not be the adsorbed product's lowest form.", "eV": {"r²SCAN+rVV10": 5.23, "rev-vdW-DF2": 4.63, "RPBE": 3.08}, "agreement": "The slab's 2 methods with dispersion agree on the sign, and span 0.60 eV, or 11% of r²SCAN+rVV10's value. RPBE, without dispersion, has the same sign as r²SCAN+rVV10.", "zero_point_term_to_add_eV": {"r²SCAN+rVV10": -0.01}}, {"quantity": "reaction energy to the lowest adsorbed product found", "definition": "The energy of the lowest adsorbed product of a separate search, to which no path was calculated, less that of the surface before the step. In it the adatom is on 3 terrace atoms, and has O at 1.87 Å (on 1 terrace atom), O at 1.98 Å (on 2 terrace atoms), F at 2.04 Å (on 1 terrace atom) and F at 2.12 Å (on 1 terrace atom). r²SCAN+rVV10 chose that product, and in rev-vdW-DF2 and RPBE the path's end is lower.", "eV": {"r²SCAN+rVV10": 0.5}}, {"quantity": "desorption energy from the lowest adsorbed product found", "definition": "The energy of the products apart less that of this adsorbed product. No barrier to it was searched for. r²SCAN+rVV10 chose that product, and in rev-vdW-DF2 and RPBE the path's end is lower.", "eV": {"r²SCAN+rVV10": 5.29, "rev-vdW-DF2": 4.57, "RPBE": 2.85}, "agreement": "The slab's 2 methods with dispersion agree on the sign, and span 0.72 eV, or 14% of r²SCAN+rVV10's value. RPBE, without dispersion, has the same sign as r²SCAN+rVV10."}], "rate_constants": {"about": "log₁₀ of rates in s⁻¹ over one saddle at one site, by harmonic transition-state theory. Each takes its method's energies, and r²SCAN+rVV10's quantum vibrations of the atoms that the zero-point terms cover, with those under 50 cm⁻¹ raised to that. The spread is that of the methods with dispersion. It isn't the whole error, since tunnelling, other paths, anharmonic motion and the other atoms' entropy are left out. None is given where a barrier is too low for the theory, or from a molecule that the method binds by under 3kT. They haven't been checked against measurements, and aren't rates of growth or etching.", "tables": [{"of": "From the surface before the step over saddle 3. The products lie above this saddle, so the whole step can be far slower.", "rates": [{"celsius": 25, "log10_per_second": {"r²SCAN+rVV10": 0.2, "rev-vdW-DF2": 0.9, "RPBE": 1.5}, "spread_in_decades": 0.7}, {"celsius": 250, "log10_per_second": {"r²SCAN+rVV10": 5.9, "rev-vdW-DF2": 6.3, "RPBE": 6.7}, "spread_in_decades": 0.4}, {"celsius": 600, "log10_per_second": {"r²SCAN+rVV10": 9.0, "rev-vdW-DF2": 9.2, "RPBE": 9.4}, "spread_in_decades": 0.2}]}, {"of": "Backwards from the path's end over saddle 8.", "rates": [{"celsius": 25, "log10_per_second": {"r²SCAN+rVV10": 10.8, "rev-vdW-DF2": 11.3, "RPBE": null}, "spread_in_decades": 0.5}, {"celsius": 250, "log10_per_second": {"r²SCAN+rVV10": 11.8, "rev-vdW-DF2": 12.1, "RPBE": null}, "spread_in_decades": 0.3}, {"celsius": 600, "log10_per_second": {"r²SCAN+rVV10": 12.3, "rev-vdW-DF2": null, "RPBE": null}}]}]}, "notes": ["In rev-vdW-DF2 the atoms' moments differ much from r²SCAN+rVV10's in saddle 3 and the path's end.", "In RPBE the atoms' moments differ much from r²SCAN+rVV10's in saddle 3 and the path's end."], "states": {"about": "All of these are r²SCAN+rVV10's, unless a key names another method. An atom's number is its place in the cell, and a bonded neighbour is any atom within about 1.3 times the sum of the covalent radii, which at a saddle can be a mere contact. Energies count from the surface before the step, with any arriving gas far away. An imaginary wavenumber is from DFT's curvature along a direction that the optimiser's model gave, so its size is a lower limit. Atoms' moments are Hirshfeld's. Where a molecule has no bound empty level, its LUMO is a state of its box. A d band's centre is taken from 10 eV below the Fermi level to 5 eV above. The dipole is the whole cell's, and is positive where its positive end is on top.", "in_order": [{"state": "the surface before the step", "is": "a minimum", "energy_eV": 0.0, "lengths_Å": {"Ru65–F69": 6.05, "Ru53–F69": 4.43, "Ru57–F69": 6.43, "Ru58–F69": 4.45}, "bonded_neighbours_Å": {"Ru53": "9 Ru at 2.57 to 2.73", "Ru57": "9 Ru at 2.57 to 2.70", "Ru58": "9 Ru at 2.55 to 2.74", "Ru65": "F68 1.87, O66 2.04, O67 2.04, Ru55 2.28, Ru54 2.52, Ru50 2.52", "F69": "Ru52 2.23, Ru63 2.24, Ru64 2.24"}, "bader_charges_e": {"Ru53": -0.03, "Ru57": -0.04, "Ru58": 0.03, "Ru65": 0.97, "F69": -0.66}, "work_function_eV": 6.05, "d_band_centres_from_the_fermi_level_eV": {"Ru53": -1.69, "Ru57": -1.68, "Ru58": -1.68, "Ru65": -1.7}, "dipole_e_Å": -0.5}, {"state": "the path's start", "is": "a minimum", "energy_eV": 0.0, "lengths_Å": {"Ru65–F69": 6.05, "Ru53–F69": 4.43, "Ru57–F69": 6.43, "Ru58–F69": 4.45}}, {"state": "saddle 1", "is": "a saddle", "energy_eV": 0.29, "lengths_Å": {"Ru65–F69": 5.6, "Ru53–F69": 5.41, "Ru57–F69": 5.42, "Ru58–F69": 3.62}, "angles_deg": {"Ru53–F69–Ru65": 75, "Ru57–F69–Ru65": 75, "Ru58–F69–Ru65": 98}, "imaginary_wavenumber_per_cm": 57, "bonded_neighbours_Å": {"Ru53": "9 Ru at 2.57 to 2.70", "Ru57": "9 Ru at 2.57 to 2.71", "Ru58": "9 Ru at 2.55 to 2.75", "Ru65": "F68 1.87, O67 2.05, O66 2.05, Ru55 2.28, Ru54 2.51, Ru50 2.51", "F69": "Ru63 1.94"}, "bader_charges_e": {"Ru53": -0.04, "Ru57": -0.03, "Ru58": 0.04, "Ru65": 0.97, "F69": -0.62}, "work_function_eV": 6.19, "dipole_e_Å": -0.57, "other_bonds_since_the_reactants": "Ru52–F69 and Ru64–F69 parted"}, {"state": "intermediate 1", "is": "a minimum", "energy_eV": 0.12, "lengths_Å": {"Ru65–F69": 5.39, "Ru53–F69": 4.5, "Ru57–F69": 3.65, "Ru58–F69": 2.27}, "other_bonds_since_the_reactants": "Ru62–F69 formed, and Ru52–F69 and Ru64–F69 parted"}, {"state": "saddle 2", "is": "a saddle", "energy_eV": 0.2, "lengths_Å": {"Ru65–F69": 5.48, "Ru53–F69": 4.1, "Ru57–F69": 3.12, "Ru58–F69": 2.15}, "angles_deg": {"Ru53–F69–Ru65": 140, "Ru57–F69–Ru65": 99, "Ru58–F69–Ru65": 130}, "imaginary_wavenumber_per_cm": 75, "bonded_neighbours_Å": {"Ru53": "9 Ru at 2.57 to 2.72", "Ru57": "9 Ru at 2.53 to 2.72", "Ru58": "F69 2.15, 9 Ru at 2.57 to 2.74", "Ru65": "F68 1.87, O67 2.03, O66 2.03, Ru55 2.26, Ru54 2.52, Ru50 2.52", "F69": "Ru62 2.15, Ru58 2.15"}, "bader_charges_e": {"Ru53": -0.03, "Ru57": 0.0, "Ru58": 0.23, "Ru65": 0.99, "F69": -0.65}, "work_function_eV": 6.09, "dipole_e_Å": -0.52, "other_bonds_since_the_reactants": "Ru62–F69 formed, and Ru52–F69, Ru63–F69 and Ru64–F69 parted"}, {"state": "intermediate 2", "is": "a minimum", "energy_eV": 0.11, "lengths_Å": {"Ru65–F69": 5.73, "Ru53–F69": 3.55, "Ru57–F69": 2.25, "Ru58–F69": 2.24}, "other_bonds_since_the_reactants": "Ru62–F69 formed, and Ru52–F69, Ru63–F69 and Ru64–F69 parted"}, {"state": "saddle 3", "is": "a saddle", "energy_eV": 0.79, "lengths_Å": {"Ru65–F69": 5.67, "Ru53–F69": 3.55, "Ru57–F69": 2.26, "Ru58–F69": 2.23}, "angles_deg": {"Ru53–F69–Ru65": 55, "Ru57–F69–Ru65": 104, "Ru58–F69–Ru65": 51}, "imaginary_wavenumber_per_cm": 170, "bonded_neighbours_Å": {"Ru53": "9 Ru at 2.55 to 2.73", "Ru57": "F69 2.26, 9 Ru at 2.56 to 2.74", "Ru58": "F69 2.23, 9 Ru at 2.56 to 2.74", "Ru65": "F68 1.88, O66 1.95, O67 2.00, Ru55 2.41, Ru50 2.51, Ru54 2.53", "F69": "Ru62 2.23, Ru58 2.23, Ru57 2.26"}, "bader_charges_e": {"Ru53": -0.03, "Ru57": 0.14, "Ru58": 0.16, "Ru65": 1.04, "F69": -0.66}, "moments_muB": {"cell": 0.68, "Ru53": -0.01, "Ru57": -0.01, "Ru58": -0.02, "Ru65": 0.83, "F69": 0.0}, "work_function_eV": 6.05, "dipole_e_Å": -0.5, "other_bonds_since_the_reactants": "Ru55–O66 and Ru62–F69 formed, and Ru52–F69, Ru54–O66, Ru63–F69 and Ru64–F69 parted"}, {"state": "intermediate 3", "is": "a minimum", "energy_eV": 0.52, "lengths_Å": {"Ru65–F69": 5.56, "Ru53–F69": 3.57, "Ru57–F69": 2.26, "Ru58–F69": 2.25}, "other_bonds_since_the_reactants": "Ru55–O66 and Ru62–F69 formed, and Ru52–F69, Ru54–O66, Ru63–F69 and Ru64–F69 parted"}, {"state": "saddle 4", "is": "a saddle", "energy_eV": 0.79, "lengths_Å": {"Ru65–F69": 4.76, "Ru53–F69": 3.57, "Ru57–F69": 2.25, "Ru58–F69": 2.24}, "angles_deg": {"Ru53–F69–Ru65": 59, "Ru57–F69–Ru65": 108, "Ru58–F69–Ru65": 53}, "imaginary_wavenumber_per_cm": 38, "bonded_neighbours_Å": {"Ru53": "9 Ru at 2.55 to 2.74", "Ru57": "F69 2.25, 9 Ru at 2.57 to 2.73", "Ru58": "F69 2.24, 9 Ru at 2.57 to 2.74", "Ru65": "F68 1.86, O67 1.93, O66 1.94, Ru54 2.33, Ru55 2.70, Ru59 3.10", "F69": "Ru62 2.23, Ru58 2.24, Ru57 2.25"}, "bader_charges_e": {"Ru53": -0.02, "Ru57": 0.14, "Ru58": 0.15, "Ru65": 1.17, "F69": -0.66}, "work_function_eV": 5.65, "dipole_e_Å": -0.28, "other_bonds_since_the_reactants": "Ru55–O66, Ru55–O67 and Ru62–F69 formed, and Ru50–Ru65, Ru51–O67, Ru52–F69, Ru54–O66, Ru63–F69 and Ru64–F69 parted"}, {"state": "intermediate 4", "is": "a minimum", "energy_eV": 0.71, "lengths_Å": {"Ru65–F69": 4.59, "Ru53–F69": 3.56, "Ru57–F69": 2.25, "Ru58–F69": 2.24}, "other_bonds_since_the_reactants": "Ru55–O66, Ru55–O67, Ru59–Ru65, Ru60–O66 and Ru62–F69 formed, and Ru50–Ru65, Ru51–O67, Ru52–F69, Ru54–O66, Ru63–F69 and Ru64–F69 parted"}, {"state": "saddle 5", "is": "a saddle", "energy_eV": 0.78, "lengths_Å": {"Ru65–F69": 4.7, "Ru53–F69": 3.57, "Ru57–F69": 2.26, "Ru58–F69": 2.24}, "angles_deg": {"Ru53–F69–Ru65": 62, "Ru57–F69–Ru65": 111, "Ru58–F69–Ru65": 52}, "imaginary_wavenumber_per_cm": 139, "bonded_neighbours_Å": {"Ru53": "9 Ru at 2.56 to 2.75", "Ru57": "F69 2.26, 9 Ru at 2.56 to 2.75", "Ru58": "F69 2.24, 9 Ru at 2.58 to 2.73", "Ru65": "F68 1.86, O67 1.97, O66 1.98, Ru54 2.40, Ru55 2.62, Ru59 2.76", "F69": "Ru62 2.23, Ru58 2.24, Ru57 2.26"}, "bader_charges_e": {"Ru53": -0.02, "Ru57": 0.13, "Ru58": 0.15, "Ru65": 1.06, "F69": -0.66}, "moments_muB": {"cell": 0.42, "Ru53": 0.0, "Ru57": -0.01, "Ru58": -0.02, "Ru65": 0.31, "F69": 0.0}, "work_function_eV": 5.65, "dipole_e_Å": -0.27, "other_bonds_since_the_reactants": "Ru55–O66, Ru55–O67, Ru59–Ru65, Ru60–O66 and Ru62–F69 formed, and Ru50–Ru65, Ru51–O67, Ru52–F69, Ru54–O66, Ru63–F69 and Ru64–F69 parted"}, {"state": "intermediate 5", "is": "a minimum", "energy_eV": 0.65, "lengths_Å": {"Ru65–F69": 4.83, "Ru53–F69": 3.56, "Ru57–F69": 2.25, "Ru58–F69": 2.23}, "other_bonds_since_the_reactants": "Ru55–O67, Ru59–Ru65, Ru60–O66 and Ru62–F69 formed, and Ru50–Ru65, Ru51–O67, Ru52–F69, Ru54–O66, Ru63–F69 and Ru64–F69 parted"}, {"state": "saddle 6", "is": "a saddle", "energy_eV": 0.65, "lengths_Å": {"Ru65–F69": 4.8, "Ru53–F69": 3.57, "Ru57–F69": 2.25, "Ru58–F69": 2.23}, "angles_deg": {"Ru53–F69–Ru65": 64, "Ru57–F69–Ru65": 112, "Ru58–F69–Ru65": 52}, "imaginary_wavenumber_per_cm": 60, "bonded_neighbours_Å": {"Ru53": "9 Ru at 2.56 to 2.74", "Ru57": "F69 2.25, 9 Ru at 2.56 to 2.74", "Ru58": "F69 2.23, 9 Ru at 2.57 to 2.76", "Ru65": "F68 1.87, O66 1.88, O67 1.95, Ru54 2.51, Ru55 2.56, Ru59 2.67", "F69": "Ru58 2.23, Ru62 2.24, Ru57 2.25"}, "bader_charges_e": {"Ru53": -0.03, "Ru57": 0.14, "Ru58": 0.16, "Ru65": 1.11, "F69": -0.66}, "work_function_eV": 5.74, "dipole_e_Å": -0.33, "other_bonds_since_the_reactants": "Ru55–O67, Ru59–Ru65 and Ru62–F69 formed, and Ru50–Ru65, Ru51–O67, Ru52–F69, Ru54–O66, Ru63–F69 and Ru64–F69 parted"}, {"state": "intermediate 6", "is": "a minimum", "energy_eV": 0.45, "lengths_Å": {"Ru65–F69": 4.68, "Ru53–F69": 3.56, "Ru57–F69": 2.25, "Ru58–F69": 2.24}, "bonded_neighbours_Å": {"Ru53": "9 Ru at 2.56 to 2.73", "Ru57": "F69 2.25, 9 Ru at 2.57 to 2.73", "Ru58": "F69 2.24, 9 Ru at 2.56 to 2.77", "Ru65": "O66 1.80, O67 1.95, F68 1.87, Ru54 2.34, Ru55 2.70, Ru59 2.90", "F69": "Ru62 2.23, Ru58 2.24, Ru57 2.25"}, "bader_charges_e": {"Ru53": -0.03, "Ru57": 0.13, "Ru58": 0.17, "Ru65": 1.22, "F69": -0.66}, "work_function_eV": 5.79, "dipole_e_Å": -0.35, "other_bonds_since_the_reactants": "Ru55–O67 and Ru62–F69 formed, and Ru50–Ru65, Ru51–O67, Ru52–F69, Ru54–O66, Ru63–F69 and Ru64–F69 parted"}, {"state": "saddle 7", "is": "a saddle", "energy_eV": 0.59, "lengths_Å": {"Ru65–F69": 4.05, "Ru53–F69": 2.56, "Ru57–F69": 2.17, "Ru58–F69": 2.17}, "angles_deg": {"Ru53–F69–Ru65": 76, "Ru57–F69–Ru65": 135, "Ru58–F69–Ru65": 67}, "imaginary_wavenumber_per_cm": 76, "bonded_neighbours_Å": {"Ru53": "9 Ru at 2.57 to 2.71", "Ru57": "F69 2.17, 9 Ru at 2.58 to 2.74", "Ru58": "F69 2.17, 9 Ru at 2.57 to 2.77", "Ru65": "O66 1.80, O67 1.94, F68 1.87, Ru54 2.34, Ru55 2.72, Ru59 2.91", "F69": "Ru58 2.17, Ru57 2.17"}, "bader_charges_e": {"Ru53": 0.07, "Ru57": 0.16, "Ru58": 0.19, "Ru65": 1.23, "F69": -0.66}, "work_function_eV": 5.8, "dipole_e_Å": -0.35, "other_bonds_since_the_reactants": "Ru55–O67 formed, and Ru50–Ru65, Ru51–O67, Ru52–F69, Ru54–O66, Ru63–F69 and Ru64–F69 parted"}, {"state": "intermediate 7", "is": "a minimum", "energy_eV": 0.57, "lengths_Å": {"Ru65–F69": 3.9, "Ru53–F69": 2.25, "Ru57–F69": 2.25, "Ru58–F69": 2.24}, "other_bonds_since_the_reactants": "Ru55–O67 formed, and Ru50–Ru65, Ru51–O67, Ru52–F69, Ru54–O66, Ru63–F69 and Ru64–F69 parted"}, {"state": "saddle 8", "is": "a saddle", "energy_eV": 0.7, "lengths_Å": {"Ru65–F69": 2.67, "Ru53–F69": 2.62, "Ru57–F69": 3.25, "Ru58–F69": 2.04}, "angles_deg": {"Ru53–F69–Ru65": 101, "Ru57–F69–Ru65": 148, "Ru58–F69–Ru65": 100}, "imaginary_wavenumber_per_cm": 102, "bonded_neighbours_Å": {"Ru53": "9 Ru at 2.57 to 2.72", "Ru57": "9 Ru at 2.55 to 2.70", "Ru58": "F69 2.04, 9 Ru at 2.56 to 2.77", "Ru65": "O66 1.82, O67 1.93, F68 1.87, Ru54 2.32, Ru55 2.81, Ru59 2.93", "F69": "Ru58 2.04"}, "bader_charges_e": {"Ru53": 0.07, "Ru57": -0.01, "Ru58": 0.26, "Ru65": 1.33, "F69": -0.67}, "work_function_eV": 5.82, "dipole_e_Å": -0.36, "other_bonds_since_the_reactants": "Ru55–O67 formed, and Ru50–Ru65, Ru51–O67, Ru52–F69, Ru54–O66, Ru55–Ru65, Ru63–F69 and Ru64–F69 parted"}, {"state": "the path's end", "is": "a minimum", "energy_eV": 0.56, "lengths_Å": {"Ru65–F69": 2.18, "Ru53–F69": 3.24, "Ru57–F69": 3.72, "Ru58–F69": 2.09}, "bonded_neighbours_Å": {"Ru53": "9 Ru at 2.54 to 2.71", "Ru57": "9 Ru at 2.56 to 2.71", "Ru58": "F69 2.09, 9 Ru at 2.61 to 2.78", "Ru65": "O66 1.85, O67 1.97, F68 1.87, F69 2.18, Ru54 2.32, Ru59 2.82, Ru55 2.86", "F69": "Ru58 2.09, Ru65 2.18"}, "bader_charges_e": {"Ru53": 0.0, "Ru57": -0.03, "Ru58": 0.24, "Ru65": 1.39, "F69": -0.66}, "moments_muB": {"cell": 0.54, "Ru53": -0.02, "Ru57": 0.0, "Ru58": -0.02, "Ru65": 0.52, "F69": 0.01}, "work_function_eV": 5.86, "dipole_e_Å": -0.39, "other_bonds_since_the_reactants": "Ru55–O67 and Ru59–Ru65 formed, and Ru50–Ru65, Ru51–O67, Ru52–F69, Ru54–O66, Ru55–Ru65, Ru63–F69 and Ru64–F69 parted"}, {"state": "the surface after the step", "is": "a minimum", "bonded_neighbours_Å": {"Ru53": "9 Ru at 2.57 to 2.70", "Ru57": "9 Ru at 2.57 to 2.70", "Ru58": "9 Ru at 2.57 to 2.70"}, "bader_charges_e": {"Ru53": -0.06, "Ru57": -0.06, "Ru58": -0.06}, "work_function_eV": 5.15, "dipole_e_Å": 0.02}, {"state": "the leaving gas", "is": "a molecule of RuO₂F₂", "lengths_Å": {"Ru65–F69": 1.85}, "bonded_neighbours_Å": {"Ru65": "O66 1.66, O67 1.66, F68 1.85, F69 1.85", "F69": "Ru65 1.85"}, "bader_charges_e": {"Ru65": 2.23, "F69": -0.52}, "homo_lumo_gap_eV": {"r²SCAN+rVV10": 1.16}}]}, "structures": {"about": "Positions in Å of the reacting groups and the atoms that hold them, with the vacuum along +z. The minima and saddles are r²SCAN+rVV10's. The slab is periodic in its plane, so two bonded atoms may be printed a cell apart.", "the path's start": "Ru50 -0.07 3.07 12.41; Ru51 -1.32 5.42 12.37; Ru52 2.69 -1.58 12.30; Ru53 4.04 0.79 12.30; Ru54 2.76 3.07 12.42; Ru55 1.35 5.62 12.30; Ru57 6.74 0.77 12.29; Ru58 5.40 3.09 12.30; Ru59 4.01 5.42 12.37; Ru60 2.69 7.82 12.30; Ru62 8.08 3.08 12.30; Ru63 6.74 5.47 12.30; Ru64 5.40 7.76 12.30; Ru65 1.35 4.26 14.12; O66 3.38 4.24 13.92; O67 -0.69 4.25 13.92; F68 1.35 4.70 15.94; F69 6.75 7.00 13.93", "saddle 1": "Ru50 -0.06 3.07 12.41; Ru51 -1.31 5.45 12.38; Ru52 2.73 -1.56 12.30; Ru53 4.04 0.79 12.31; Ru54 2.75 3.07 12.41; Ru55 1.35 5.63 12.30; Ru57 6.74 0.78 12.29; Ru58 5.40 3.08 12.30; Ru59 4.01 5.45 12.37; Ru60 2.70 7.83 12.30; Ru62 8.09 3.08 12.30; Ru63 6.74 5.47 12.31; Ru64 5.35 7.78 12.29; Ru65 1.35 4.26 14.12; O66 3.38 4.25 13.90; O67 -0.69 4.25 13.90; F68 1.35 4.69 15.94; F69 6.76 5.84 14.22", "saddle 2": "Ru50 -0.07 3.07 12.42; Ru51 -1.33 5.45 12.39; Ru52 2.71 -1.56 12.30; Ru53 4.02 0.77 12.30; Ru54 2.77 3.07 12.42; Ru55 1.35 5.62 12.28; Ru57 6.74 0.74 12.27; Ru58 5.43 3.10 12.30; Ru59 4.02 5.45 12.39; Ru60 2.71 7.82 12.30; Ru62 8.05 3.10 12.30; Ru63 6.74 5.46 12.29; Ru64 5.38 7.78 12.30; Ru65 1.35 4.29 14.11; O66 3.37 4.25 13.92; O67 -0.67 4.25 13.92; F68 1.35 4.80 15.92; F69 6.74 3.35 13.99", "saddle 3": "Ru50 -0.03 3.07 12.38; Ru51 -1.31 5.44 12.40; Ru52 2.71 -1.58 12.30; Ru53 4.00 0.78 12.30; Ru54 2.73 3.05 12.35; Ru55 1.37 5.65 12.31; Ru57 6.73 0.80 12.29; Ru58 5.40 3.08 12.30; Ru59 4.04 5.43 12.42; Ru60 2.72 7.84 12.30; Ru62 8.05 3.10 12.30; Ru63 6.70 5.49 12.30; Ru64 5.40 7.80 12.30; Ru65 1.36 4.13 14.18; O66 2.94 5.26 14.00; O67 -0.62 4.18 13.91; F68 1.46 3.95 16.05; F69 6.73 2.35 13.94", "saddle 4": "Ru50 -0.04 3.13 12.38; Ru51 -1.38 5.49 12.29; Ru52 2.68 -1.55 12.30; Ru53 4.02 0.75 12.29; Ru54 2.74 3.04 12.33; Ru55 1.29 5.46 12.42; Ru57 6.74 0.80 12.30; Ru58 5.42 3.10 12.31; Ru59 4.07 5.47 12.36; Ru60 2.70 7.81 12.31; Ru62 8.06 3.10 12.30; Ru63 6.70 5.49 12.30; Ru64 5.40 7.81 12.30; Ru65 2.31 3.97 14.43; O66 2.73 5.79 13.88; O67 0.47 4.31 13.97; F68 2.80 3.00 15.94; F69 6.76 2.34 13.94", "saddle 5": "Ru50 0.00 3.14 12.38; Ru51 -1.39 5.49 12.28; Ru52 2.69 -1.54 12.30; Ru53 4.01 0.78 12.29; Ru54 2.73 3.06 12.33; Ru55 1.21 5.49 12.40; Ru57 6.76 0.78 12.30; Ru58 5.43 3.11 12.31; Ru59 4.15 5.45 12.40; Ru60 2.69 7.80 12.38; Ru62 8.06 3.10 12.30; Ru63 6.71 5.49 12.30; Ru64 5.42 7.82 12.29; Ru65 2.53 4.35 14.34; O66 2.98 6.21 13.80; O67 0.61 4.36 13.95; F68 2.45 3.14 15.76; F69 6.76 2.34 13.94", "saddle 6": "Ru50 0.01 3.12 12.38; Ru51 -1.40 5.49 12.28; Ru52 2.69 -1.54 12.30; Ru53 4.00 0.79 12.29; Ru54 2.75 3.09 12.33; Ru55 1.20 5.50 12.37; Ru57 6.74 0.80 12.30; Ru58 5.44 3.09 12.31; Ru59 4.10 5.50 12.40; Ru60 2.69 7.74 12.36; Ru62 8.06 3.11 12.30; Ru63 6.72 5.49 12.29; Ru64 5.42 7.83 12.29; Ru65 2.53 4.57 14.35; O66 3.41 6.21 14.09; O67 0.64 4.37 13.92; F68 2.30 3.39 15.79; F69 6.76 2.33 13.95", "saddle 7": "Ru50 -0.03 3.15 12.39; Ru51 -1.39 5.47 12.29; Ru52 2.68 -1.54 12.30; Ru53 4.04 0.79 12.29; Ru54 2.72 3.05 12.31; Ru55 1.24 5.54 12.40; Ru57 6.72 0.79 12.32; Ru58 5.42 3.07 12.30; Ru59 4.08 5.49 12.39; Ru60 2.68 7.81 12.31; Ru62 8.10 3.13 12.29; Ru63 6.74 5.47 12.29; Ru64 5.39 7.81 12.30; Ru65 2.45 4.12 14.38; O66 3.87 5.23 14.33; O67 0.59 4.40 13.92; F68 1.97 3.00 15.80; F69 5.71 1.74 13.99", "saddle 8": "Ru50 -0.03 3.15 12.39; Ru51 -1.40 5.47 12.29; Ru52 2.67 -1.55 12.30; Ru53 4.06 0.79 12.31; Ru54 2.69 3.06 12.25; Ru55 1.25 5.51 12.39; Ru57 6.76 0.76 12.29; Ru58 5.40 3.06 12.32; Ru59 4.06 5.49 12.40; Ru60 2.68 7.81 12.30; Ru62 8.08 3.11 12.30; Ru63 6.74 5.47 12.29; Ru64 5.39 7.80 12.30; Ru65 2.52 3.96 14.37; O66 3.85 5.20 14.30; O67 0.68 4.39 13.95; F68 2.01 2.75 15.70; F69 4.75 2.50 14.17", "the path's end": "Ru50 0.01 3.15 12.40; Ru51 -1.39 5.47 12.30; Ru52 2.68 -1.54 12.30; Ru53 4.03 0.75 12.28; Ru54 2.70 3.05 12.21; Ru55 1.27 5.49 12.39; Ru57 6.75 0.78 12.30; Ru58 5.40 3.09 12.37; Ru59 4.06 5.53 12.38; Ru60 2.66 7.82 12.30; Ru62 8.09 3.11 12.31; Ru63 6.74 5.48 12.30; Ru64 5.40 7.81 12.29; Ru65 2.73 3.98 14.33; O66 3.74 5.53 14.27; O67 0.83 4.38 13.97; F68 2.21 2.69 15.59; F69 4.74 3.13 14.36"}, "notes_on_the_results": {"doubts": ["The single point of the lowest adsorbed product has a force of 0.34 eV/Å, where the run that made its structure had 0.01. That run had no spin, and the single point has moments.", "At saddle 3 none of the step's own bonds is clearly forming or breaking: each is either well beyond a bond's length or little changed by the unstable mode, in which O66 moves most. So it's either a very loose saddle or that of another motion on the way, such as a group's turning. Values that rest on it are this path's, and a better path may lie lower.", "The single point of saddle 3 has a force of 0.23 eV/Å, where the run that made its structure had 0.02. That run had no spin, and the single point has moments.", "The single point of intermediate 4 has a force of 0.16 eV/Å, where the run that made its structure had 0.02. That run had no spin, and the single point has moments.", "The single point of the path's end has a force of 0.24 eV/Å, where the run that made its structure had 0.03. That run had no spin, and the single point has moments."]}, "run_times": ["search for an adatom's site with the learned potential PET-MAD and D3(BJ), 2 runs (69 atoms): 456 to 699 s each on 16 vCPUs (AMD EPYC, Intel Xeon).", "r²SCAN+rVV10 relaxation, with the learned potential PET-MAD choosing the steps, 12 runs (64 to 69 atoms): 145 to 713 s each on 16 vCPUs (AMD EPYC, AMD EPYC 9755, Intel Xeon, Intel Xeon 6975P-C).", "r²SCAN+rVV10 single point, with a search for lower electronic states, 27 runs (64 to 69 atoms): 452 to 2,952 s each on 16 vCPUs (AMD EPYC, AMD EPYC 9755, Intel Xeon, Intel Xeon 6975P-C).", "r²SCAN+rVV10 relaxations of a molecule in the DFT code, from several shapes and spins (5 atoms): 1,783 s on 8 vCPUs (Intel Xeon).", "search for the step's paths with the learned potential PET-MAD and D3(BJ) (69 atoms): 1,968 s on 16 vCPUs (AMD EPYC).", "starts for a second search with the learned potential PET-MAD and D3(BJ) (69 atoms): 745 s on 8 vCPUs (AMD EPYC).", "searches for saddles and their ends with a learned potential, and not DFT, 6 runs (69 atoms): 92 to 230 s each on one shared H100.", "r²SCAN+rVV10 search for saddles and their ends in the DFT code, with the learned potential PET-MAD choosing the steps, 2 runs (69 atoms): 8,365 to 12,218 s each on 16 vCPUs (AMD EPYC, AMD EPYC 9755).", "r²SCAN+rVV10 relaxation of a molecule in the DFT code, with the learned potential PET-MAD choosing the steps, 2 runs (5 atoms): 22 to 25 s each on 8 vCPUs (AMD EPYC).", "r²SCAN+rVV10 single point of a molecule in the DFT code, with a search for lower electronic states, 2 runs (5 atoms): 61 to 63 s each on 8 vCPUs (AMD EPYC).", "rev-vdW-DF2 single point of a molecule in the DFT code, with a search for lower electronic states (5 atoms): 59 s on 8 vCPUs (Intel Xeon).", "RPBE single point of a molecule in the DFT code, with a search for lower electronic states (5 atoms): 34 s on 8 vCPUs (Intel Xeon).", "rev-vdW-DF2 single point, with a search for lower electronic states, 3 runs (69 atoms): 275 to 660 s each on 16 vCPUs (AMD EPYC, AMD EPYC 9755, Intel Xeon 6975P-C).", "RPBE single point, with a search for lower electronic states, 3 runs (69 atoms): 333 to 616 s each on 16 vCPUs (AMD EPYC, AMD EPYC 9755, Intel Xeon 6975P-C).", "rev-vdW-DF2 single points on 3 structures in the DFT code, with a search for lower electronic states (69 atoms): 869 s on 16 vCPUs (AMD EPYC).", "RPBE single points on 3 structures in the DFT code, with a search for lower electronic states (69 atoms): 1,008 s on 16 vCPUs (AMD EPYC).", "r²SCAN+rVV10 force constants by finite differences in the DFT code, 7 runs (64 to 69 atoms): 571 to 3,592 s each on 16 vCPUs (AMD EPYC, AMD EPYC 9755, Intel Xeon, Intel Xeon 6975P-C).", "r²SCAN+rVV10 force constants by finite differences in the DFT code (5 atoms): 174 s on 8 vCPUs (Intel Xeon).", "search for paths from an adatom's other sides with the learned potential PET-MAD and D3(BJ) (69 atoms): 1,055 s on 16 vCPUs (AMD EPYC).", "relaxations with a learned potential, and not DFT (69 atoms): 1 s on one shared H100.", "r²SCAN+rVV10 rough relaxation of a proposed saddle across its mode in the DFT code, with the learned potential PET-MAD choosing the steps, 13 runs (69 atoms): 133 to 411 s each on 16 vCPUs (AMD EPYC 9755, Intel Xeon 6975P-C).", "r²SCAN+rVV10 rough relaxation of a proposed minimum in the DFT code, with the learned potential PET-MAD choosing the steps, 9 runs (69 atoms): 128 to 202 s each on 16 vCPUs (AMD EPYC 9755, Intel Xeon 6975P-C).", "rev-vdW-DF2 single points on 8 structures in the DFT code, with a search for lower electronic states (69 atoms): 5,663 s on 16 vCPUs (AMD EPYC 9755).", "RPBE single points on 8 structures in the DFT code, with a search for lower electronic states (69 atoms): 5,049 s on 16 vCPUs (AMD EPYC 9755)."]}